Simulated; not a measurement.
{"material": "amorphous Al₀.₈Y₀.₂O₁.₅ on Ge", "family": "amorphous insulators on silicon, germanium and other cubic channels", "design": {"channel": "Ge", "host": "Al", "guest": "Y", "share": 0.2, "nitrogen": 0}, "what": "one cell of amorphous Al₀.₈Y₀.₂O₁.₅", "formula": "Al37Y9O69", "method": "Quenched from the melt with the learned potential PET-MAD, which also gave the vibrations, and relaxed with its cell in r²SCAN (our DFT code). The gap with vibrations is from one snapshot, so its difference from the gap at rest is noisy. A gap is at Γ. It passes over one filled level for every 20 anions, and up to as many empty ones that are spread over fewer than ten atoms. Our DFT code is version 0.2.0, and VASP is version 6.6.1, in our patched build r10. PET-MAD gives forces in two ways, as the gradient of its energy and by a quicker direct prediction, which needn't agree with it. This cell was quenched with the gradient, and the glasses in the method's own check against measurements with the direct forces. The optical permittivity is from r²SCAN in VASP.", "check_against_measurements": {"summary": "This method failed its check, against internal photoemission from one group on 12 channels and photoemission from seven groups on silicon. Between channels, a change in the insulator's conduction edge over the channel's valence edge was 0.68 eV off (root mean square), where 0.5 was allowed and predicting no change gives 0.70. A change of insulator was 0.69 eV off for electrons, against 0.64, and 0.87 for holes, against 0.92. Without silica, both were about twice as far off as predicting no change. Against internal photoemission, the conduction edges of insulators other than silica lay 0.5 eV too low on silicon, on average, and 0.5 eV too high on germanium. Barriers for holes were 0.7 eV too high on average, and Al₂O₃'s and HfO₂'s on silicon 0.9 to 2.3 eV too high. Nine of the alloy channels weren't compared, SiGe among them. The channel's gap, which the barrier for electrons subtracts, is unchecked, as are the density, the permittivity and the bonds.", "properties": {}}, "caveats": ["By our own rule, a cell is partly crystallised if its cations' strongest Bragg peak is over half a perfect crystal's. Glassy ones have 0.15 to 0.4 of it, and some lie between.", "The hybrid's gaps of these glasses can miss those of real films by about 2 eV either way. Silica's is 9.9 eV against a measured 8.9 (Afanas'ev and Stesmans, 2000)."], "quench_ps": 13.8, "partly_crystallised": false, "density_g_cm3": 3.577, "optical_permittivity_zz": 2.986, "gap_ev": {"r2scan": 4.575, "hse06": 5.622, "dielectric_dependent_pbe0": 7.194, "dielectric_dependent_pbe0_with_vibrations": 6.899}, "cations": {"Al": {"anions_around": 4.568, "median_bond_angstrom": 1.811}, "Y": {"anions_around": 6.778, "median_bond_angstrom": 2.297}}, "largest_force_left_ev_angstrom": 0.022, "structure_from_learned_potential": {"lattice_angstrom": [[11.089, 0.0, 0.0], [0.0, 11.089, 0.0], [0.0, 0.0, 11.089]], "sites_fractional": [["Y", 0.8645, 0.3656, 0.5115], ["Al", 0.6973, 0.0843, 0.0905], ["Al", 0.8998, 0.1949, 0.9846], ["Al", 0.7269, 0.1187, 0.3767], ["Al", 0.378, 0.2358, 0.616], ["O", 0.4571, 0.0884, 0.5906], ["O", 0.7457, 0.224, 0.0311], ["O", 0.6158, 0.0923, 0.7875], ["Al", 0.7089, 0.563, 0.6292], ["Y", 0.4229, 0.2243, 0.0944], ["O", 0.6307, 0.8671, 0.5462], ["O", 0.1059, 0.4078, 0.1526], ["Al", 0.4333, 0.4618, 0.9556], ["O", 0.9433, 0.878, 0.5041], ["O", 0.8047, 0.6507, 0.7168], ["O", 0.3314, 0.6074, 0.2355], ["O", 0.1634, 0.9596, 0.8532], ["O", 0.5159, 0.2785, 0.2604], ["O", 0.9567, 0.3949, 0.3407], ["Al", 0.0352, 0.948, 0.9537], ["O", 0.1567, 0.9969, 0.4422], ["Al", 0.6112, 0.7934, 0.6997], ["Al", 0.0827, 0.911, 0.7131], ["Al", 0.3845, 0.9023, 0.2737], ["O", 0.7168, 0.9709, 0.974], ["O", 0.9921, 0.1358, 0.3577], ["Y", 0.8189, 0.4052, 0.1142], ["O", 0.7268, 0.5231, 0.4741], ["O", 0.2035, 0.5614, 0.6549], ["Al", 0.1906, 0.094, 0.3188], ["O", 0.2423, 0.8408, 0.2681], ["Al", 0.2444, 0.1016, 0.869], ["Al", 0.949, 0.0687, 0.206], ["O", 0.3182, 0.4564, 0.8427], ["O", 0.8109, 0.0505, 0.4934], ["O", 0.0253, 0.0461, 0.642], ["O", 0.507, 0.5962, 0.0382], ["Al", 0.9912, 0.0326, 0.4831], ["O", 0.5749, 0.6467, 0.6351], ["Al", 0.2801, 0.603, 0.3881], ["O", 0.0012, 0.6603, 0.4163], ["Al", 0.008, 0.5456, 0.3034], ["O", 0.7791, 0.0719, 0.2302], ["Al", 0.3286, 0.8512, 0.7719], ["Al", 0.7836, 0.896, 0.5362], ["O", 0.473, 0.8827, 0.6975], ["O", 0.2336, 0.8943, 0.6481], ["O", 0.1925, 0.2547, 0.3286], ["O", 0.2615, 0.1751, 0.006], ["Al", 0.0506, 0.2965, 0.2593], ["Al", 0.211, 0.5765, 0.8257], ["O", 0.5879, 0.5832, 0.2861], ["O", 0.5129, 0.3214, 0.9601], ["O", 0.5411, 0.0617, 0.1019], ["O", 0.7484, 0.5169, 0.9659], ["O", 0.3136, 0.7021, 0.8092], ["Al", 0.7334, 0.6226, 0.3434], ["Y", 0.6198, 0.3069, 0.8015], ["O", 0.7649, 0.8825, 0.7149], ["O", 0.3808, 0.4985, 0.4601], ["O", 0.3482, 0.1626, 0.7616], ["O", 0.9518, 0.2304, 0.1513], ["O", 0.5433, 0.5058, 0.8298], ["O", 0.119, 0.0413, 0.1879], ["O", 0.234, 0.3284, 0.5904], ["Y", 0.1557, 0.3443, 0.9651], ["O", 0.4952, 0.3449, 0.6467], ["O", 0.9917, 0.5113, 0.5952], ["Al", 0.623, 0.6054, 0.9225], ["Al", 0.9923, 0.1679, 0.7368], ["Al", 0.4679, 0.0462, 0.7482], ["O", 0.0349, 0.7554, 0.6829], ["O", 0.6133, 0.7547, 0.8658], ["O", 0.1683, 0.4902, 0.3763], ["O", 0.0908, 0.4581, 0.8117], ["O", 0.7726, 0.768, 0.3937], ["O", 0.3525, 0.0665, 0.2786], ["Al", 0.9267, 0.7911, 0.3727], ["Al", 0.1098, 0.415, 0.656], ["Al", 0.262, 0.3637, 0.4331], ["Al", 0.7579, 0.0127, 0.8232], ["O", 0.845, 0.5685, 0.2418], ["O", 0.5766, 0.0559, 0.3897], ["O", 0.0864, 0.8322, 0.0476], ["Y", 0.8964, 0.4921, 0.8185], ["O", 0.3994, 0.8859, 0.4343], ["O", 0.3885, 0.9688, 0.8788], ["O", 0.479, 0.8119, 0.1792], ["O", 0.1764, 0.5892, 0.9869], ["O", 0.9443, 0.0461, 0.0351], ["O", 0.9662, 0.8892, 0.2571], ["O", 0.9486, 0.9073, 0.8297], ["Al", 0.4797, 0.6474, 0.1869], ["Al", 0.0828, 0.6458, 0.5664], ["Al", 0.1129, 0.8812, 0.1965], ["Al", 0.052, 0.6786, 0.03], ["O", 0.3928, 0.2595, 0.4504], ["O", 0.9353, 0.3505, 0.9568], ["O", 0.9491, 0.6714, 0.9092], ["O", 0.9909, 0.2944, 0.6475], ["O", 0.1028, 0.1857, 0.8459], ["O", 0.7143, 0.2729, 0.4139], ["O", 0.0785, 0.6319, 0.1829], ["Al", 0.5142, 0.9629, 0.5127], ["Al", 0.2472, 0.8719, 0.4884], ["O", 0.7507, 0.4184, 0.6899], ["O", 0.3278, 0.4218, 0.077], ["Al", 0.8983, 0.7635, 0.7785], ["Y", 0.5569, 0.4048, 0.4063], ["Al", 0.2175, 0.5289, 0.14], ["Al", 0.463, 0.1591, 0.3498], ["Y", 0.4115, 0.5314, 0.6733], ["Y", 0.5335, 0.8922, 0.9974], ["O", 0.8579, 0.1434, 0.824], ["O", 0.2179, 0.7157, 0.4813]]}, "structure_after_r2scan": {"lattice_angstrom": [[11.145, 0.19, 0.005], [0.19, 10.87, 0.083], [0.005, 0.083, 11.127]], "sites_fractional": [["Y", 0.8636, 0.3518, 0.5137], ["Al", 0.7007, 0.0774, 0.1051], ["Al", 0.8977, 0.1916, 0.9909], ["Al", 0.7282, 0.1265, 0.385], ["Al", 0.3761, 0.2356, 0.6132], ["O", 0.4631, 0.088, 0.5908], ["O", 0.7439, 0.2176, 0.0391], ["O", 0.61, 0.0996, 0.7952], ["Al", 0.7142, 0.5715, 0.615], ["Y", 0.4274, 0.2241, 0.0933], ["O", 0.6554, 0.8728, 0.5572], ["O", 0.1012, 0.409, 0.1537], ["Al", 0.4266, 0.4599, 0.9494], ["O", 0.9142, 0.9009, 0.4918], ["O", 0.7917, 0.6739, 0.7086], ["O", 0.3287, 0.6032, 0.2281], ["O", 0.1918, 0.9378, 0.8478], ["O", 0.5115, 0.2797, 0.2593], ["O", 0.9659, 0.3973, 0.3573], ["Al", 0.052, 0.9692, 0.951], ["O", 0.1635, 0.9988, 0.4426], ["Al", 0.6228, 0.7847, 0.7013], ["Al", 0.0957, 0.9023, 0.7151], ["Al", 0.3934, 0.8963, 0.2778], ["O", 0.7189, 0.9668, 0.9859], ["O", 0.9823, 0.1395, 0.3645], ["Y", 0.8078, 0.4022, 0.109], ["O", 0.7298, 0.5266, 0.4641], ["O", 0.1937, 0.5616, 0.6543], ["Al", 0.202, 0.0904, 0.3146], ["O", 0.2491, 0.8425, 0.2761], ["Al", 0.2595, 0.0854, 0.873], ["Al", 0.9499, 0.0655, 0.2122], ["O", 0.3158, 0.448, 0.8369], ["O", 0.797, 0.1005, 0.5299], ["O", 0.0308, 0.0404, 0.6421], ["O", 0.4995, 0.5933, 0.0308], ["Al", 0.0073, 0.034, 0.4834], ["O", 0.573, 0.6464, 0.6282], ["Al", 0.2752, 0.6064, 0.3797], ["O", 0.9853, 0.6676, 0.4137], ["Al", 0.0052, 0.5488, 0.3011], ["O", 0.7822, 0.0684, 0.2435], ["Al", 0.3326, 0.8482, 0.7738], ["Al", 0.7886, 0.9479, 0.5791], ["O", 0.48, 0.8807, 0.6934], ["O", 0.2419, 0.8848, 0.6423], ["O", 0.1902, 0.2517, 0.3285], ["O", 0.269, 0.1681, 0.0039], ["Al", 0.0452, 0.2958, 0.2646], ["Al", 0.2082, 0.5718, 0.823], ["O", 0.5895, 0.5659, 0.2699], ["O", 0.5154, 0.3205, 0.9584], ["O", 0.5454, 0.0556, 0.1141], ["O", 0.7421, 0.5118, 0.9541], ["O", 0.3175, 0.6932, 0.8031], ["Al", 0.733, 0.6141, 0.3236], ["Y", 0.6186, 0.3148, 0.795], ["O", 0.7769, 0.9052, 0.7369], ["O", 0.3764, 0.503, 0.457], ["O", 0.3404, 0.1574, 0.7562], ["O", 0.9493, 0.2323, 0.1558], ["O", 0.5347, 0.5073, 0.8241], ["O", 0.1215, 0.0417, 0.1919], ["O", 0.229, 0.3269, 0.5861], ["Y", 0.1494, 0.3353, 0.9716], ["O", 0.4907, 0.3446, 0.6437], ["O", 0.9843, 0.5108, 0.5979], ["Al", 0.6147, 0.6021, 0.9163], ["Al", 0.9886, 0.1552, 0.7464], ["Al", 0.4711, 0.045, 0.747], ["O", 0.0266, 0.7612, 0.67], ["O", 0.6132, 0.7557, 0.8652], ["O", 0.1665, 0.4948, 0.37], ["O", 0.0902, 0.4513, 0.8148], ["O", 0.7553, 0.7667, 0.3384], ["O", 0.3599, 0.0628, 0.2802], ["Al", 0.9002, 0.8015, 0.3677], ["Al", 0.1064, 0.4132, 0.6579], ["Al", 0.2573, 0.3635, 0.4299], ["Al", 0.7478, 0.0264, 0.8418], ["O", 0.8489, 0.5533, 0.2293], ["O", 0.583, 0.0562, 0.3963], ["O", 0.0958, 0.8411, 0.0459], ["Y", 0.8945, 0.493, 0.8147], ["O", 0.4102, 0.877, 0.4382], ["O", 0.4021, 0.9673, 0.8806], ["O", 0.4801, 0.8029, 0.1805], ["O", 0.1728, 0.5914, 0.9827], ["O", 0.9411, 0.041, 0.0434], ["O", 0.9717, 0.8935, 0.2607], ["O", 0.9755, 0.9081, 0.8314], ["Al", 0.4759, 0.6376, 0.1803], ["Al", 0.0727, 0.6458, 0.5594], ["Al", 0.1165, 0.8746, 0.1992], ["Al", 0.0505, 0.6889, 0.0254], ["O", 0.3904, 0.2591, 0.4486], ["O", 0.9331, 0.3471, 0.9555], ["O", 0.9458, 0.6748, 0.9059], ["O", 0.9937, 0.29, 0.6642], ["O", 0.0878, 0.1404, 0.8727], ["O", 0.7156, 0.2866, 0.395], ["O", 0.0782, 0.642, 0.1811], ["Al", 0.5224, 0.955, 0.5193], ["Al", 0.2544, 0.8663, 0.4848], ["O", 0.7515, 0.4252, 0.6844], ["O", 0.3219, 0.4178, 0.0717], ["Al", 0.9, 0.7758, 0.7789], ["Y", 0.5545, 0.408, 0.4034], ["Al", 0.2122, 0.529, 0.1365], ["Al", 0.466, 0.1578, 0.3505], ["Y", 0.4062, 0.5377, 0.6675], ["Y", 0.5405, 0.8879, 0.0059], ["O", 0.8517, 0.1466, 0.8306], ["O", 0.2074, 0.7149, 0.4753]]}, "run_times": ["r²SCAN and HSE06 on the channel's crystal in our DFT code (8 atoms): 44 s on 16 vCPUs (Intel Xeon).", "melt and quench of the insulator on the channel with PET-MAD, 10 runs (254 atoms): 640 to 1,597 s each on 16 vCPUs (AMD EPYC, Intel Xeon).", "r²SCAN relaxation of the stack in our DFT code, 10 runs (254 atoms): 214 to 675 s each on 16 vCPUs (AMD EPYC).", "melt, quench and vibrations of the glass with PET-MAD, on its energy's gradient, 6 runs (115 atoms): 5,129 to 5,191 s each on 4 vCPUs (AMD EPYC).", "r²SCAN relaxation of the glass in our DFT code, 6 runs (115 atoms): 86 to 581 s each on 16 vCPUs (AMD EPYC, Intel Xeon).", "levels of the glass in our DFT code, once with HSE06 and twice with dielectric-dependent PBE0, 6 runs (115 atoms): 126 to 533 s each on 16 vCPUs (AMD EPYC, Intel Xeon)."]}